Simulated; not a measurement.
{"formula": "YRh4B4", "space_group": "P4_2/nmc", "property": "Raman spectrum", "method": {"name": "harmonic modes at Γ, from force constants by perturbation theory in r²SCAN", "program": "The DFT code, with our own scripts for the modes and their symmetries", "known_error": "In our tests on 8 metals, half of 23 measured Raman lines were met within 2.1%, but three were 13 to 15% off."}, "notes": ["Only a few kinds of bond are examined in naming a mode's motion, so it may also stretch others.", "The lines' areas aren't calculated.", "The k-points can move a metal's low modes far: in our tests a denser mesh raised one by half in one metal, and made a large imaginary one real in another.", "The remaining notes are on the crystal's structure and ground state.", "A real form can lie above another if it is made at high pressure or temperature. DFT can also misrank two forms, as r²SCAN puts rutile above anatase, and hcp Co above bcc."], "caution": "Some of these results are doubtful; see the notes after them.", "values": {"lines_allowed_by_symmetry": 18, "strongest_line_cm-1": null, "strongest_line_percent_of_area": null, "strongest_line_efficiency_1e-9_per_cm_per_sr": null, "total_efficiency_1e-9_per_cm_per_sr": null, "lines": [{"frequency_cm-1": 72, "symmetry": "Eg", "kinetic_energy_and_motion": "Rh 67%, Y 24%"}, {"frequency_cm-1": 120, "symmetry": "Eg", "kinetic_energy_and_motion": "Rh 84%"}, {"frequency_cm-1": 127, "symmetry": "B1g", "kinetic_energy_and_motion": "Rh 67%, Y 33%"}, {"frequency_cm-1": 133, "symmetry": "Eg", "kinetic_energy_and_motion": "Rh 50%, Y 47%"}, {"frequency_cm-1": 137, "symmetry": "B2g", "kinetic_energy_and_motion": "Rh 98%"}, {"frequency_cm-1": 165, "symmetry": "A1g", "kinetic_energy_and_motion": "Rh 94%"}, {"frequency_cm-1": 171, "symmetry": "Eg", "kinetic_energy_and_motion": "Rh 82%"}, {"frequency_cm-1": 173, "symmetry": "B1g", "kinetic_energy_and_motion": "Y 65%, Rh 34%"}, {"frequency_cm-1": 289, "symmetry": "B1g", "kinetic_energy_and_motion": "Rh 96%"}, {"frequency_cm-1": 292, "symmetry": "A1g", "kinetic_energy_and_motion": "Rh 98%"}, {"frequency_cm-1": 319, "symmetry": "Eg", "kinetic_energy_and_motion": "B 88%; stretches Rh–B"}, {"frequency_cm-1": 430, "symmetry": "A1g", "kinetic_energy_and_motion": "B 94%; shifts B₂ groups"}, {"frequency_cm-1": 445, "symmetry": "B2g", "kinetic_energy_and_motion": "B 98%; turns B₂ groups"}, {"frequency_cm-1": 453, "symmetry": "Eg", "kinetic_energy_and_motion": "B 96%; shifts B₂ groups"}, {"frequency_cm-1": 470, "symmetry": "B1g", "kinetic_energy_and_motion": "B 98%; shifts B₂ groups"}, {"frequency_cm-1": 492, "symmetry": "Eg", "kinetic_energy_and_motion": "B 99%; stretches Rh–B"}, {"frequency_cm-1": 672, "symmetry": "B1g", "kinetic_energy_and_motion": "B 98%; stretches B–B"}, {"frequency_cm-1": 714, "symmetry": "A1g", "kinetic_energy_and_motion": "B 98%; stretches B–B"}], "optical_modes_by_where_symmetry_allows_them": {"Raman": "4A1g + 5B1g + 2B2g + 7Eg", "infrared": "4A2u + 6Eu", "neither Raman nor infrared": "2A1u + 2A2g + 2B1u + 4B2u"}}, "structure": {"origin_choice": 2, "cell": {"a": 5.309, "c": 7.416}, "sites": [["Y", "2a", 0.75, 0.25, 0.75], ["Rh", "8g", 0.25, 0.5016, 0.6047], ["B", "8g", 0.25, 0.0799, 0.9003]], "relaxed_in": "r²SCAN", "starting_structure": "a measured one from the Crystallography Open Database"}, "ground_state": {"method": "r²SCAN", "program": "dft", "energy_above_hull_meV_per_atom": 19, "magnetic_order": "none"}, "notes_on_the_results": {"notes": ["In r²SCAN the crystal has no gap, so any laser would be in resonance.", "A separate calculation of its harmonic spectrum, by frozen waves, found no imaginary mode at its own wavevectors.", "The remaining notes are on the crystal's structure and ground state.", "Another structure of this formula, one built by analogy with a form of YIr₄B₄, in space group P4_2/n, lies 13 meV per atom below the crystal."]}, "run_times": {"this_property": ["r²SCAN DFPT Γ-point phonons with their ground state (18 atoms, 490 k-points): 22 min on 16 vCPUs (AMD EPYC)."]}}